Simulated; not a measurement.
{"material": "Re₃B on Si(110)", "family": "metallic compounds on silicon and germanium", "design": {"semiconductor": "Si", "face": "(110)", "contact": "Re3B"}, "name": "Re₃B on Si(110)", "semiconductor": "Si", "semiconductor_face": "(110)", "contact": "Re3B", "contact_structure": "relaxed from COD 1511311", "contact_space_group": "Cmcm", "spin": "none, so any magnetic order is left out", "terminating_element": null, "segregated_element": null, "method": "Periodic cells of alternating semiconductor and contact, each with two interfaces and its own orientation of the contact, which takes the strain. The learned potential PET-MAD chose each cell's endings and arrangement. Our DFT code then relaxed all but the semiconductor's middle in r²SCAN (PAW, 480 eV). A barrier joins r²SCAN's Fermi level to the bulk's HSE06 band edges through the electrostatic potential in that middle, with spin–orbit coupling in the valence edge. It and the interface energy are means of the cell's two interfaces. The interface energy is against the bulk semiconductor and the strained contact, whose strain energy is the learned potential's, at the chemical potentials given, which are in the middle of any range that is left free, and against the pure element for any added atoms. That with no reservoir has each cell at the potentials that favour it least, of those that the two crystals allow. A relaxation has settled once its forces are under 0.12 eV/Å and the next step promises under 0.03 eV, or once they are under 0.35 eV/Å and two steps have gained under 0.03 eV.", "check_against_measurements": {"summary": "This method failed its comparison with measurements on such contacts. Against published barriers of 12 compound contacts on Si and Ge, half of them sputtered nitrides and most with one reading, it was 0.30 eV off (root mean square). The difference between two contacts was 0.36 eV off, which is worse than the 0.26 eV of predicting none, and had the right sign in only 7 of 18 pairs that differ by 0.2 eV or more. Three of the nitrides, including the worst miss, had an amorphous layer at the interface, which the calculation lacks, but it fails without them too. SiGe and interface energies are unchecked. So these values are this method's, and aren't known to be a real contact's.", "properties": {}}, "notes": ["every interface is clean and at 0 K; the search lets the outer 3 to 4 Å of each crystal mix, which for a reactive metal can take up most or all of the contact, as that may be only 11 Å thick", "the search is short and can miss the lowest arrangement, and the barriers have no image lowering or band bending", "the k-mesh is shifted to leave out the zone's centre, so states at a band's very edge aren't sampled; a negative barrier means that the Fermi level lies in the band, and its size is rough", "VASP supplied the band edges' small steps from the k-mesh to the true extrema, and the spin–orbit shift"], "electron_barrier_eV": 0.56, "hole_barrier_eV": 0.56, "hse06_band_gap_eV": 1.12, "interface_energy_J_per_m2": 1.15, "interface_energy_with_no_reservoir_J_per_m2": 1.34, "values_are": "means over the cells", "cells_without_a_result": 0, "barrier_standard_error_eV": 0.1, "barrier_standard_error_is": "from the 0.14 eV by which such a contact's cells usually scatter", "chemical_potentials_against_the_elements_eV": {"Si": 0.0, "Re": -0.15, "B": -0.45}, "cells": [{"contact_face": "(010)", "contact_strains_percent": [1.8, -2.6], "area_angstrom2": 83.7, "formula": "B16Re73Si106", "electron_barrier_eV": 0.53, "hole_barrier_eV": 0.59, "interface_energy_J_per_m2": 1.04, "k_mesh": [4, 4, 1], "largest_force_eV_per_angstrom": 0.04, "relaxation_settled": true, "thickest_mixed_layer_angstrom": 0.4, "contact_atoms": 89, "contact_atoms_over_3.6_angstrom_from_the_semiconductors": 56, "structure_from_the_learned_potential": {"lattice_angstrom": [[-7.693, 0.0, 0.0], [-3.846, -10.879, 0.0], [-2.615, 1.294, 38.605]], "species": ["Re", "Re", "Re", "Re", "Re", "Re", "Re", "Re", "Re", "Re", "Re", "Re", "Re", "Re", "Re", "Re", "Re", "Re", "Re", "Re", "Re", "Re", "Re", "Re", "Si", "Si", "Si", "Si", "Si", "Si", "Si", "Re", "Si", "Si", "Si", "Si", "Si", "Si", "Si", "Si", "Si", "Si", "Si", "Si", "Si", "Si", "Si", "Si", "Si", "Si", "Si", "Si", "Si", "Si", "Si", "Si", "Si", "Si", "Si", "Si", "Si", "Si", "Si", "Si", "Si", "Si", "Si", "Si", "Si", "Si", "Si", "Si", "Si", "Si", "Si", "Si", "Si", "Si", "Si", "Si", "Si", "Si", "Si", "Si", "Si", "Si", "Si", "Si", "Si", "Si", "Si", "Si", "Si", "Si", "Si", "Si", "Si", "Si", "Si", "Si", "Si", "Si", "Si", "Si", "Si", "Si", "Si", "Si", "Si", "Si", "Si", "Si", "Si", "Si", "Si", "Si", "Si", "Si", "Si", "Si", "Si", "Si", "Si", "Si", "Si", "Si", "Si", "Si", "Si", "Si", "Si", "Re", "Re", "Re", "Re", "Re", "Re", "Re", "Re", "Re", "Re", "Re", "Re", "Re", "Re", "Re", "Re", "Re", "Re", "Re", "Re", "Re", "Re", "Re", "Re", "B", "B", "B", "B", "B", "B", "B", "B", "Re", "Re", "Re", "Re", "Re", "Re", "Re", "Re", "Re", "Re", "Re", "Re", "Re", "Re", "Re", "Re", "Re", "Re", "Re", "Re", "Re", "Re", "Re", "Re", "B", "B", "B", "B", "B", "B", "B", "B"], "cartesian_positions_angstrom": [[-5.988, -5.531, -15.939], [-7.577, -9.248, -15.922], [-8.552, -6.554, -15.916], [-5.015, -8.233, -15.897], [-6.968, -2.796, -15.903], [-2.784, -1.104, -15.905], [-0.201, -0.11, -15.874], [-1.832, -3.782, -15.875], [-3.422, -6.013, -15.234], [-4.397, -3.338, -15.231], [-10.127, -8.76, -15.224], [-5.346, -0.583, -15.213], [-7.752, -4.684, -14.067], [-5.814, -10.175, -14.035], [-6.794, -7.4, -13.97], [-1.052, -1.858, -13.913], [-5.226, -5.228, -13.38], [-3.592, -1.472, -13.378], [-4.198, -7.892, -13.355], [-8.312, -9.565, -13.345], [-9.324, -6.842, -13.34], [-6.191, -2.426, -13.349], [-10.981, -10.55, -13.296], [-2.641, -4.147, -13.289], [-8.093, -3.598, -11.994], [-6.071, -8.663, -11.958], [-7.355, -6.05, -11.944], [-5.172, -0.493, -11.852], [-10.053, -8.656, -11.816], [-3.466, -6.077, -11.814], [-4.692, -3.466, -11.774], [-1.926, -0.256, -11.511], [-7.492, -1.354, -11.44], [-2.438, -2.592, -11.251], [-4.017, -0.056, -9.728], [-6.033, -9.408, -9.721], [-7.518, -5.277, -9.714], [-9.782, -9.486, -9.616], [-5.498, -4.066, -9.586], [-4.004, -10.886, -9.533], [-3.67, -5.498, -9.518], [-1.855, -4.041, -9.446], [-7.674, -6.762, -7.808], [-3.856, -1.324, -7.721], [-5.781, -8.163, -7.739], [-5.745, -2.685, -7.703], [-9.585, -8.161, -7.699], [-7.71, -1.362, -7.635], [-3.813, -6.864, -7.668], [-1.929, -2.682, -7.582], [-9.586, -9.509, -5.767], [-5.768, -9.52, -5.788], [-5.775, -4.072, -5.787], [-1.934, -4.106, -5.735], [-7.689, -5.453, -5.809], [-3.867, -5.452, -5.77], [-3.838, 0.004, -5.777], [0.02, 0.024, -5.751], [-7.693, -6.8, -3.846], [-3.846, -6.8, -3.846], [-3.846, -1.36, -3.846], [-7.693, -1.36, -3.846], [-5.77, -2.72, -3.846], [-1.923, -2.72, -3.846], [-5.77, -8.159, -3.846], [-9.616, -8.159, -3.846], [-5.77, -4.08, -1.923], [-1.923, -4.08, -1.923], [-5.77, -9.519, -1.923], [-9.616, -9.519, -1.923], [-3.846, 0.0, -1.923], [0.0, 0.0, -1.923], [-3.846, -5.44, -1.923], [-7.693, -5.44, -1.923], [-3.846, -1.36, 0.0], [-7.693, -1.36, 0.0], [-3.846, -6.8, 0.0], [-7.693, -6.8, 0.0], [-5.77, -8.159, 0.0], [-9.616, -8.159, 0.0], [-1.923, -2.72, 0.0], [-5.77, -2.72, 0.0], [-5.77, -9.519, 1.923], [-9.616, -9.519, 1.923], [-1.923, -4.08, 1.923], [-5.77, -4.08, 1.923], [-3.846, -5.44, 1.923], [-7.693, -5.44, 1.923], [0.0, 0.0, 1.923], [-3.846, 0.0, 1.923], [-3.846, -6.8, 3.846], [-7.693, -6.8, 3.846], [-7.693, -1.36, 3.846], [-3.846, -1.36, 3.846], [-1.923, -2.72, 3.846], [-5.77, -2.72, 3.846], [-9.616, -8.159, 3.846], [-5.77, -8.159, 3.846], [-1.892, -4.076, 5.764], [-5.761, -4.067, 5.803], [-9.638, -9.53, 5.757], [-5.8, -9.529, 5.796], [-0.014, -0.009, 5.794], [-3.884, -0.007, 5.767], [-7.671, -5.445, 5.782], [-3.833, -5.415, 5.722], [-3.854, -6.839, 7.56], [-1.934, -2.642, 7.635], [-3.862, -1.377, 7.68], [-7.742, -6.811, 7.708], [-9.606, -8.182, 7.679], [-7.645, -1.356, 7.748], [-5.766, -8.146, 7.729], [-5.793, -2.777, 7.804], [-4.009, -5.444, 9.389], [-2.224, -3.957, 9.506], [-3.596, -0.01, 9.554], [-8.111, -5.421, 9.572], [-5.505, -9.539, 9.627], [-9.299, -9.496, 9.609], [-11.255, -10.838, 9.648], [-6.067, -4.261, 9.713], [-3.675, -6.753, 11.302], [-9.009, -5.966, 11.735], [-2.572, -3.326, 11.79], [-3.66, -0.7, 11.812], [-8.574, -8.877, 11.817], [-4.844, -8.849, 11.865], [-7.533, -0.66, 11.903], [-6.338, -3.444, 11.922], [-5.828, -6.067, 11.99], [-3.465, -5.25, 13.279], [-10.274, -7.939, 13.282], [-1.837, -1.48, 13.3], [-4.43, -2.545, 13.304], [-6.728, -9.672, 13.332], [-9.294, -10.729, 13.335], [-7.632, -7.021, 13.363], [-8.538, -4.193, 13.354], [-4.13, -10.13, 13.904], [-6.988, -2.027, 13.91], [-5.11, -7.469, 14.002], [-6.009, -4.745, 14.033], [-9.414, -6.106, 15.19], [-2.658, -3.373, 15.195], [-8.481, -8.829, 15.212], [-3.643, -0.665, 15.207], [-1.059, -1.161, 15.853], [-5.895, -9.323, 15.869], [-6.229, -0.165, 15.868], [-3.329, -8.329, 15.876], [-4.26, -5.606, 15.871], [-5.238, -2.864, 15.871], [-6.845, -6.609, 15.912], [-7.8, -3.881, 15.909], [-4.142, -10.185, 16.87], [-5.073, -7.46, 16.882], [-7.005, -2.021, 16.877], [-6.017, -4.736, 16.866], [-7.966, -10.182, 16.92], [-8.929, -7.46, 16.925], [-3.16, -2.022, 16.917], [-2.199, -4.74, 16.917], [-4.875, -1.145, 18.047], [-9.679, -9.308, 18.044], [-3.914, -3.868, 18.045], [-2.945, -6.588, 18.05], [-2.408, -0.177, 18.044], [-7.218, -8.334, 18.053], [-1.455, -2.89, 18.045], [-8.185, -5.611, 18.055], [-4.602, -8.822, 18.544], [-5.564, -6.098, 18.548], [-7.488, -0.657, 18.542], [-6.529, -3.38, 18.542], [-3.168, -2.018, 20.028], [-7.969, -10.177, 20.033], [-2.201, -4.736, 20.037], [-8.933, -7.472, 20.037], [-5.351, -10.669, 20.527], [-6.316, -7.947, 20.534], [-8.244, -2.502, 20.53], [-7.273, -5.232, 20.523], [-10.586, -9.694, 20.534], [-3.854, -6.976, 20.526], [-5.782, -1.534, 20.528], [-4.811, -4.247, 20.536], [-7.491, -0.661, 21.67], [-4.605, -8.824, 21.654], [-6.526, -3.38, 21.644], [-5.559, -6.102, 21.665], [-3.637, -0.653, 21.693], [-8.408, -8.814, 21.727], [-2.703, -3.375, 21.716], [-9.393, -6.101, 21.7]]}, "structure_relaxed_in_r2scan": {"lattice_angstrom": [[-7.693, 0.0, 0.0], [-3.846, -10.879, 0.0], [-2.623, 1.278, 38.577]], "species": ["Re", "Re", "Re", "Re", "Re", "Re", "Re", "Re", "Re", "Re", "Re", "Re", "Re", "Re", "Re", "Re", "Re", "Re", "Re", "Re", "Re", "Re", "Re", "Re", "Si", "Si", "Si", "Si", "Si", "Si", "Si", "Re", "Si", "Si", "Si", "Si", "Si", "Si", "Si", "Si", "Si", "Si", "Si", "Si", "Si", "Si", "Si", "Si", "Si", "Si", "Si", "Si", "Si", "Si", "Si", "Si", "Si", "Si", "Si", "Si", "Si", "Si", "Si", "Si", "Si", "Si", "Si", "Si", "Si", "Si", "Si", "Si", "Si", "Si", "Si", "Si", "Si", "Si", "Si", "Si", "Si", "Si", "Si", "Si", "Si", "Si", "Si", "Si", "Si", "Si", "Si", "Si", "Si", "Si", "Si", "Si", "Si", "Si", "Si", "Si", "Si", "Si", "Si", "Si", "Si", "Si", "Si", "Si", "Si", "Si", "Si", "Si", "Si", "Si", "Si", "Si", "Si", "Si", "Si", "Si", "Si", "Si", "Si", "Si", "Si", "Si", "Si", "Si", "Si", "Si", "Si", "Re", "Re", "Re", "Re", "Re", "Re", "Re", "Re", "Re", "Re", "Re", "Re", "Re", "Re", "Re", "Re", "Re", "Re", "Re", "Re", "Re", "Re", "Re", "Re", "B", "B", "B", "B", "B", "B", "B", "B", "Re", "Re", "Re", "Re", "Re", "Re", "Re", "Re", "Re", "Re", "Re", "Re", "Re", "Re", "Re", "Re", "Re", "Re", "Re", "Re", "Re", "Re", "Re", "Re", "B", "B", "B", "B", "B", "B", "B", "B"], "cartesian_positions_angstrom": [[-5.992, -5.51, -15.935], [-7.558, -9.22, -15.906], [-8.541, -6.532, -15.885], [-5.001, -8.198, -15.914], [-6.973, -2.778, -15.896], [-2.76, -1.08, -15.892], [-0.209, -0.077, -15.876], [-1.806, -3.765, -15.845], [-3.412, -5.997, -15.258], [-4.389, -3.304, -15.246], [-10.112, -8.721, -15.262], [-5.344, -0.561, -15.238], [-7.735, -4.686, -14.02], [-5.812, -10.092, -14.027], [-6.763, -7.398, -13.977], [-1.023, -1.854, -13.91], [-5.212, -5.205, -13.403], [-3.571, -1.428, -13.41], [-4.177, -7.89, -13.385], [-8.312, -9.597, -13.385], [-9.324, -6.826, -13.361], [-6.157, -2.4, -13.392], [-10.956, -10.54, -13.338], [-2.635, -4.117, -13.298], [-8.055, -3.623, -11.933], [-5.988, -8.508, -11.898], [-7.412, -6.152, -11.913], [-5.214, -0.553, -11.852], [-10.037, -8.654, -11.835], [-3.475, -6.082, -11.823], [-4.671, -3.43, -11.793], [-1.94, -0.195, -11.535], [-7.518, -1.359, -11.502], [-2.361, -2.562, -11.254], [-4.019, -0.066, -9.784], [-5.974, -9.377, -9.742], [-7.557, -5.289, -9.702], [-9.759, -9.449, -9.625], [-5.516, -4.064, -9.617], [-3.955, -10.891, -9.577], [-3.702, -5.536, -9.528], [-1.899, -4.051, -9.431], [-7.68, -6.771, -7.782], [-3.862, -1.305, -7.745], [-5.802, -8.193, -7.704], [-5.745, -2.684, -7.719], [-9.595, -8.152, -7.688], [-7.716, -1.362, -7.666], [-3.841, -6.88, -7.659], [-1.944, -2.682, -7.577], [-9.591, -9.513, -5.768], [-5.77, -9.54, -5.768], [-5.779, -4.064, -5.792], [-1.941, -4.105, -5.733], [-7.691, -5.449, -5.804], [-3.877, -5.452, -5.775], [-3.845, -0.004, -5.779], [0.021, 0.01, -5.763], [-7.693, -6.8, -3.846], [-3.846, -6.8, -3.846], [-3.846, -1.36, -3.846], [-7.693, -1.36, -3.846], [-5.77, -2.72, -3.846], [-1.923, -2.72, -3.846], [-5.77, -8.159, -3.846], [-9.616, -8.159, -3.846], [-5.77, -4.08, -1.923], [-1.923, -4.08, -1.923], [-5.77, -9.519, -1.923], [-9.616, -9.519, -1.923], [-3.846, 0.0, -1.923], [0.0, 0.0, -1.923], [-3.846, -5.44, -1.923], [-7.693, -5.44, -1.923], [-3.846, -1.36, 0.0], [-7.693, -1.36, 0.0], [-3.846, -6.8, 0.0], [-7.693, -6.8, 0.0], [-5.77, -8.159, 0.0], [-9.616, -8.159, 0.0], [-1.923, -2.72, 0.0], [-5.77, -2.72, 0.0], [-5.77, -9.519, 1.923], [-9.616, -9.519, 1.923], [-1.923, -4.08, 1.923], [-5.77, -4.08, 1.923], [-3.846, -5.44, 1.923], [-7.693, -5.44, 1.923], [0.0, 0.0, 1.923], [-3.846, 0.0, 1.923], [-3.846, -6.8, 3.846], [-7.693, -6.8, 3.846], [-7.693, -1.36, 3.846], [-3.846, -1.36, 3.846], [-1.923, -2.72, 3.846], [-5.77, -2.72, 3.846], [-9.616, -8.159, 3.846], [-5.77, -8.159, 3.846], [-1.89, -4.08, 5.764], [-5.754, -4.077, 5.791], [-9.644, -9.522, 5.761], [-5.802, -9.519, 5.802], [-0.018, -0.002, 5.788], [-3.885, 0.009, 5.755], [-7.669, -5.448, 5.785], [-3.826, -5.424, 5.731], [-3.849, -6.829, 7.59], [-1.932, -2.64, 7.623], [-3.855, -1.372, 7.648], [-7.744, -6.795, 7.726], [-9.602, -8.176, 7.683], [-7.634, -1.366, 7.721], [-5.769, -8.135, 7.734], [-5.774, -2.773, 7.766], [-4.036, -5.448, 9.43], [-2.248, -3.93, 9.51], [-3.599, -0.049, 9.552], [-8.158, -5.436, 9.616], [-5.5, -9.552, 9.612], [-9.294, -9.497, 9.61], [-11.25, -10.874, 9.637], [-6.091, -4.24, 9.693], [-3.913, -6.728, 11.411], [-9.104, -6.04, 11.785], [-2.568, -3.304, 11.786], [-3.665, -0.696, 11.809], [-8.595, -8.882, 11.809], [-4.854, -8.934, 11.857], [-7.548, -0.693, 11.897], [-6.265, -3.386, 11.9], [-6.108, -6.02, 11.89], [-3.434, -5.217, 13.31], [-10.267, -7.932, 13.281], [-1.842, -1.469, 13.324], [-4.418, -2.555, 13.322], [-6.732, -9.649, 13.342], [-9.303, -10.73, 13.337], [-7.658, -7.011, 13.422], [-8.539, -4.2, 13.365], [-4.13, -10.159, 13.928], [-6.995, -2.023, 13.941], [-5.1, -7.427, 13.935], [-6.014, -4.711, 14.012], [-9.421, -6.093, 15.207], [-2.652, -3.364, 15.235], [-8.5, -8.838, 15.23], [-3.645, -0.654, 15.222], [-1.066, -1.162, 15.84], [-5.892, -9.305, 15.828], [-6.224, -0.147, 15.868], [-3.352, -8.311, 15.843], [-4.285, -5.609, 15.85], [-5.231, -2.844, 15.858], [-6.832, -6.602, 15.889], [-7.786, -3.874, 15.888], [-4.151, -10.176, 16.858], [-5.079, -7.455, 16.885], [-7.003, -2.011, 16.87], [-6.015, -4.72, 16.861], [-7.945, -10.167, 16.927], [-8.918, -7.445, 16.926], [-3.151, -2.005, 16.929], [-2.183, -4.727, 16.932], [-4.858, -1.131, 18.047], [-9.664, -9.296, 18.024], [-3.892, -3.856, 18.043], [-2.931, -6.574, 18.039], [-2.397, -0.155, 18.044], [-7.204, -8.321, 18.055], [-1.435, -2.871, 18.04], [-8.169, -5.597, 18.052], [-4.581, -8.806, 18.538], [-5.548, -6.083, 18.536], [-7.466, -0.639, 18.532], [-6.511, -3.368, 18.533], [-3.144, -2.005, 20.013], [-7.955, -10.167, 20.012], [-2.182, -4.715, 20.011], [-8.916, -7.453, 20.011], [-5.335, -10.657, 20.503], [-6.295, -7.936, 20.494], [-8.222, -2.487, 20.503], [-7.26, -5.213, 20.496], [-10.566, -9.68, 20.51], [-3.843, -6.957, 20.505], [-5.762, -1.521, 20.504], [-4.804, -4.23, 20.508], [-7.469, -0.646, 21.624], [-4.587, -8.808, 21.607], [-6.516, -3.364, 21.619], [-5.549, -6.083, 21.613], [-3.636, -0.643, 21.673], [-8.419, -8.804, 21.689], [-2.704, -3.374, 21.69], [-9.402, -6.092, 21.668]]}}, {"contact_face": "(001)", "contact_strains_percent": [0.4, -3.8], "area_angstrom2": 104.6, "formula": "B40Re121Si127", "electron_barrier_eV": 0.59, "hole_barrier_eV": 0.53, "interface_energy_J_per_m2": 1.27, "rough_electron_barriers_at_the_semiconductors_upper_and_lower_faces_from_the_field_in_its_middle_eV": [0.66, 0.53], "depth_of_the_deepest_atom_whose_bonding_differs_from_the_bulks_angstrom": 3.6, "k_mesh": [4, 2, 1], "largest_force_eV_per_angstrom": 0.026, "relaxation_settled": true, "thickest_mixed_layer_angstrom": 1.1, "contact_atoms": 161, "contact_atoms_over_3.6_angstrom_from_the_semiconductors": 112, "structure_from_the_learned_potential": {"lattice_angstrom": [[-7.693, 5.44, 0.0], [-3.846, -10.879, 0.0], [0.667, 5.747, 42.61]], "species": ["Re", "Re", "Re", "Re", "Re", "Re", "Re", "Re", "Re", "Re", "B", "Re", "Re", "Re", "B", "Re", "B", "Re", "B", "Re", "B", "B", "B", "B", "Re", "Re", "Re", "Re", "Re", "Re", "Re", "Re", "Si", "Si", "Si", "Si", "Si", "Si", "Re", "Si", "Si", "Si", "Si", "Si", "Si", "Si", "Si", "Si", "Si", "Si", "Si", "Si", "Si", "Si", "Si", "Si", "Si", "Si", "Si", "Si", "Si", "Si", "Si", "Si", "Si", "Si", "Si", "Si", "Si", "Si", "Si", "Si", "Si", "Si", "Si", "Si", "Si", "Si", "Si", "Si", "Si", "Si", "Si", "Si", "Si", "Si", "Si", "Si", "Si", "Si", "Si", "Si", "Si", "Si", "Si", "Si", "Si", "Si", "Si", "Si", "Si", "Si", "Si", "Si", "Si", "Si", "Si", "Si", "Si", "Si", "Si", "Si", "Si", "Si", "Si", "Si", "Si", "Si", "Si", "Si", "Si", "Si", "Si", "Si", "Si", "Si", "Si", "Si", "Si", "Si", "Si", "Si", "Si", "Si", "Si", "Si", "Si", "Si", "Si", "Si", "Si", "Si", "Si", "Si", "Si", "Si", "Si", "Si", "Si", "Si", "Si", "Si", "Si", "Si", "Si", "Si", "Si", "Si", "Si", "Si", "Re", "Re", "Re", "Re", "Re", "Re", "Re", "Re", "Re", "B", "Re", "Re", "Re", "Re", "Re", "Re", "B", "B", "B", "B", "Re", "B", "B", "B", "Re", "Re", "Re", "Re", "Re", "Re", "Re", "Re", "Re", "Re", "Re", "Re", "Re", "Re", "Re", "Re", "B", "B", "B", "B", "B", "B", "B", "B", "Re", "Re", "Re", "Re", "Re", "Re", "Re", "Re", "Re", "Re", "Re", "Re", "Re", "Re", "Re", "Re", "Re", "Re", "Re", "Re", "Re", "Re", "Re", "Re", "B", "B", "B", "B", "B", "B", "B", "B", "Re", "Re", "Re", "Re", "Re", "Re", "Re", "Re", "Re", "Re", "Re", "Re", "Re", "Re", "Re", "Re", "Re", "Re", "Re", "Re", "Re", "Re", "Re", "Re", "B", "B", "B", "B", "B", "B", "B", "B", "Re", "Re", "Re", "Re", "Re", "Re", "Re", "Re", "Re", "Re", "Re", "Re", "Re", "Re", "Re", "Re"], "cartesian_positions_angstrom": [[-6.559, 0.347, -14.512], [-5.614, 3.035, -14.523], [-8.486, -5.092, -14.529], [-1.714, 0.326, -14.496], [-3.645, -5.115, -14.502], [-2.692, -2.397, -14.468], [-4.624, -7.825, -14.453], [-7.53, -2.365, -14.496], [-10.839, -5.903, -13.257], [-7.942, 2.238, -13.201], [-8.035, -6.787, -13.196], [-8.912, -0.462, -13.182], [-5.014, -3.184, -13.155], [-6.009, -5.907, -13.133], [-5.104, 1.385, -13.167], [-4.022, -0.46, -13.138], [-6.11, -1.295, -13.163], [-6.903, -8.686, -13.11], [-7.13, -4.006, -13.139], [-9.888, -3.201, -13.089], [-1.354, -1.32, -13.04], [-4.256, -9.442, -13.046], [-2.308, -4.03, -13.046], [-3.338, -6.741, -13.028], [-5.549, 3.023, -11.794], [-8.522, -5.128, -11.805], [-6.522, 0.355, -11.729], [-2.692, -2.375, -11.655], [-7.483, -2.31, -11.707], [-1.536, 0.291, -11.605], [-3.719, -5.101, -11.67], [-4.796, -7.811, -11.528], [-6.103, -4.372, -11.142], [-5.085, -1.645, -11.124], [-9.94, -1.638, -11.064], [-7.148, -7.164, -11.083], [-10.778, -6.102, -10.804], [-7.892, 2.259, -10.753], [-10.563, -3.857, -10.017], [-5.024, 1.358, -9.964], [-8.025, -0.336, -9.937], [-3.243, -0.31, -9.894], [-2.369, -4.205, -9.826], [-8.171, -3.666, -9.802], [-4.645, -6.059, -9.655], [-5.31, -9.232, -9.505], [-7.733, 3.186, -8.585], [-6.507, -4.842, -8.722], [-11.302, -5.41, -8.314], [-5.584, 2.501, -7.905], [-9.729, -2.778, -7.87], [-7.735, -1.375, -7.794], [-3.746, -1.41, -7.786], [-2.097, -3.05, -7.761], [-7.656, -6.713, -7.64], [-3.899, -6.831, -7.567], [-5.783, -2.748, -7.701], [-5.835, -8.161, -7.493], [-5.788, -4.041, -5.735], [-5.742, 1.336, -5.825], [-1.923, -4.144, -5.727], [-5.789, -9.587, -5.692], [-9.606, -3.994, -5.812], [-3.844, -0.072, -5.806], [-7.728, -5.402, -5.712], [0.048, 0.085, -5.847], [-3.882, -5.414, -5.72], [-7.69, -0.04, -5.82], [-3.846, -1.36, -3.846], [-7.693, -6.8, -3.846], [-7.693, 4.08, -3.846], [-3.846, -6.8, -3.846], [-7.693, -1.36, -3.846], [-5.77, -8.159, -3.846], [-5.77, -2.72, -3.846], [-9.616, -2.72, -3.846], [-1.923, -2.72, -3.846], [-5.77, 2.72, -3.846], [-5.77, -9.519, -1.923], [-5.77, -4.08, -1.923], [-9.616, -4.08, -1.923], [-1.923, -4.08, -1.923], [-5.77, 1.36, -1.923], [-3.846, -5.44, -1.923], [-3.846, 0.0, -1.923], [-7.693, 0.0, -1.923], [0.0, 0.0, -1.923], [-7.693, -5.44, -1.923], [-3.846, -6.8, 0.0], [-3.846, -1.36, 0.0], [-7.693, -1.36, 0.0], [-7.693, 4.08, 0.0], [-7.693, -6.8, 0.0], [-1.923, -2.72, 0.0], [-5.77, -8.159, 0.0], [-5.77, 2.72, 0.0], [-9.616, -2.72, 0.0], [-5.77, -2.72, 0.0], [-1.923, -4.08, 1.923], [-5.77, -9.519, 1.923], [-5.77, 1.36, 1.923], [-9.616, -4.08, 1.923], [-5.77, -4.08, 1.923], [0.0, 0.0, 1.923], [-3.846, -5.44, 1.923], [-7.693, -5.44, 1.923], [-7.693, 0.0, 1.923], [-3.846, 0.0, 1.923], [-7.693, 4.08, 3.846], [-3.846, -6.8, 3.846], [-7.693, -6.8, 3.846], [-7.693, -1.36, 3.846], [-3.846, -1.36, 3.846], [-9.616, -2.72, 3.846], [-1.923, -2.72, 3.846], [-5.77, -2.72, 3.846], [-5.77, 2.72, 3.846], [-5.77, -8.159, 3.846], [-9.647, -4.087, 5.774], [-1.888, -4.073, 5.787], [-5.805, -4.121, 5.728], [-5.751, 1.402, 5.848], [-5.774, -9.52, 5.749], [-7.668, 0.019, 5.747], [-0.012, -0.048, 5.849], [-3.848, -0.004, 5.747], [-7.742, -5.455, 5.799], [-3.83, -5.401, 5.719], [-3.831, -1.531, 7.53], [-5.818, -7.995, 7.543], [-3.828, -6.762, 7.602], [-7.702, -1.361, 7.631], [-5.822, -2.754, 7.611], [-9.631, -2.707, 7.683], [-7.697, 4.032, 7.857], [-1.894, -2.829, 7.806], [-5.727, 2.701, 7.895], [-7.745, -6.674, 7.84], [-2.002, 1.364, 9.24], [-3.771, -0.148, 9.333], [-3.927, -5.429, 9.512], [-7.624, -0.059, 9.571], [-5.788, -4.026, 9.573], [-3.927, -10.753, 9.695], [-9.7, -3.96, 9.68], [-5.63, 1.195, 9.806], [-1.864, -4.15, 9.853], [-7.785, -5.374, 9.912], [-6.345, -8.801, 11.344], [-3.011, -1.007, 11.358], [-4.384, -6.655, 11.456], [-5.369, -2.749, 11.534], [-7.235, -1.194, 11.568], [-10.319, -2.854, 11.749], [-0.336, -0.355, 12.059], [-1.334, -2.935, 12.06], [-8.206, -6.654, 12.26], [-2.302, -5.573, 12.385], [-5.408, 1.316, 12.346], [-7.251, -4.085, 12.656], [-2.956, 0.609, 13.186], [-6.715, 3.309, 13.22], [-5.907, -7.476, 13.234], [-4.79, -4.81, 13.263], [-3.798, -2.171, 13.293], [-9.67, -4.792, 13.303], [-7.695, 0.588, 13.323], [-8.668, -2.106, 13.357], [-5.186, -0.229, 14.571], [-5.426, -9.145, 14.518], [-7.186, -5.642, 14.612], [-4.302, 2.53, 14.605], [-0.457, -0.142, 14.606], [-6.178, -2.895, 14.664], [-1.391, -2.899, 14.644], [-3.355, -8.34, 14.68], [-4.446, -6.475, 14.62], [-3.432, -3.781, 14.668], [-9.259, -6.474, 14.644], [-2.491, -1.012, 14.668], [-2.378, -5.654, 14.768], [-6.335, 1.674, 14.683], [-8.279, -3.752, 14.72], [-7.25, -1.029, 14.709], [-6.823, 3.361, 15.984], [-4.872, -4.828, 16.017], [-9.707, -4.818, 16.026], [-2.934, 0.654, 16.014], [-5.821, -7.549, 16.028], [-7.773, 0.632, 16.046], [-3.9, -2.092, 16.059], [-8.717, -2.088, 16.094], [-1.437, -1.382, 16.962], [-2.4, -4.103, 17.004], [-5.277, 1.322, 16.928], [-3.378, -6.856, 17.013], [-6.231, -1.385, 16.965], [-4.32, -9.545, 16.982], [-7.199, -4.12, 16.956], [-8.168, -6.841, 16.95], [-5.713, 2.979, 18.324], [-6.687, 0.277, 18.338], [-1.891, 0.273, 18.351], [-7.646, -2.453, 18.336], [-2.865, -2.433, 18.359], [-8.611, -5.184, 18.334], [-3.82, -5.172, 18.363], [-4.797, -7.895, 18.383], [-3.943, -0.54, 18.346], [-4.912, -3.285, 18.351], [-7.773, 2.168, 18.353], [-5.871, -6.001, 18.34], [-8.74, -0.555, 18.381], [-6.84, -8.726, 18.346], [-9.701, -3.295, 18.368], [-10.666, -6.017, 18.347], [-1.442, -1.391, 19.728], [-2.408, -4.106, 19.741], [-5.297, 1.329, 19.73], [-3.368, -6.839, 19.751], [-6.261, -1.388, 19.732], [-4.327, -9.564, 19.739], [-7.221, -4.115, 19.73], [-8.181, -6.838, 19.732], [-6.8, 3.355, 20.688], [-7.76, 0.638, 20.688], [-2.954, 0.632, 20.686], [-8.718, -2.088, 20.688], [-3.914, -2.082, 20.678], [-9.682, -4.811, 20.689], [-4.875, -4.808, 20.683], [-5.836, -7.531, 20.679], [-2.517, -1.027, 22.07], [-3.475, -3.744, 22.064], [-6.345, 1.69, 22.062], [-4.437, -6.469, 22.068], [-7.308, -1.029, 22.062], [-5.401, -9.19, 22.07], [-8.267, -3.755, 22.063], [-9.228, -6.475, 22.062], [-4.297, 2.517, 22.06], [-5.261, -0.2, 22.059], [-0.461, -0.202, 22.054], [-6.22, -2.918, 22.058], [-1.422, -2.914, 22.056], [-7.18, -5.644, 22.057], [-2.382, -5.636, 22.056], [-3.345, -8.363, 22.057], [-6.805, 3.356, 23.438], [-7.767, 0.639, 23.438], [-2.968, 0.635, 23.456], [-8.727, -2.084, 23.436], [-3.927, -2.082, 23.45], [-9.69, -4.807, 23.438], [-4.884, -4.801, 23.45], [-5.846, -7.526, 23.452], [-1.444, -1.391, 24.378], [-2.408, -4.112, 24.369], [-5.304, 1.326, 24.389], [-3.369, -6.831, 24.364], [-6.265, -1.389, 24.393], [-4.335, -9.564, 24.369], [-7.22, -4.112, 24.379], [-8.183, -6.833, 24.386], [-5.749, 2.996, 25.759], [-6.714, 0.273, 25.773], [-1.933, 0.272, 25.743], [-7.679, -2.448, 25.754], [-2.887, -2.434, 25.714], [-8.639, -5.164, 25.745], [-3.843, -5.156, 25.74], [-4.811, -7.888, 25.713], [-3.979, -0.56, 25.795], [-4.929, -3.264, 25.795], [-7.801, 2.171, 25.775], [-5.888, -5.999, 25.793], [-8.765, -0.555, 25.761], [-6.855, -8.709, 25.8], [-9.728, -3.276, 25.758], [-10.688, -5.998, 25.77], [-1.496, -1.388, 27.142], [-2.448, -4.076, 27.113], [-5.323, 1.344, 27.148], [-3.417, -6.833, 27.102], [-6.298, -1.395, 27.176], [-4.378, -9.544, 27.115], [-7.248, -4.11, 27.138], [-8.208, -6.81, 27.161]]}, "structure_relaxed_in_r2scan": {"lattice_angstrom": [[-7.693, 5.44, 0.0], [-3.846, -10.879, 0.0], [0.464, 5.777, 42.662]], "species": ["Re", "Re", "Re", "Re", "Re", "Re", "Re", "Re", "Re", "Re", "B", "Re", "Re", "Re", "B", "Re", "B", "Re", "B", "Re", "B", "B", "B", "B", "Re", "Re", "Re", "Re", "Re", "Re", "Re", "Re", "Si", "Si", "Si", "Si", "Si", "Si", "Re", "Si", "Si", "Si", "Si", "Si", "Si", "Si", "Si", "Si", "Si", "Si", "Si", "Si", "Si", "Si", "Si", "Si", "Si", "Si", "Si", "Si", "Si", "Si", "Si", "Si", "Si", "Si", "Si", "Si", "Si", "Si", "Si", "Si", "Si", "Si", "Si", "Si", "Si", "Si", "Si", "Si", "Si", "Si", "Si", "Si", "Si", "Si", "Si", "Si", "Si", "Si", "Si", "Si", "Si", "Si", "Si", "Si", "Si", "Si", "Si", "Si", "Si", "Si", "Si", "Si", "Si", "Si", "Si", "Si", "Si", "Si", "Si", "Si", "Si", "Si", "Si", "Si", "Si", "Si", "Si", "Si", "Si", "Si", "Si", "Si", "Si", "Si", "Si", "Si", "Si", "Si", "Si", "Si", "Si", "Si", "Si", "Si", "Si", "Si", "Si", "Si", "Si", "Si", "Si", "Si", "Si", "Si", "Si", "Si", "Si", "Si", "Si", "Si", "Si", "Si", "Si", "Si", "Si", "Si", "Si", "Si", "Re", "Re", "Re", "Re", "Re", "Re", "Re", "Re", "Re", "B", "Re", "Re", "Re", "Re", "Re", "Re", "B", "B", "B", "B", "Re", "B", "B", "B", "Re", "Re", "Re", "Re", "Re", "Re", "Re", "Re", "Re", "Re", "Re", "Re", "Re", "Re", "Re", "Re", "B", "B", "B", "B", "B", "B", "B", "B", "Re", "Re", "Re", "Re", "Re", "Re", "Re", "Re", "Re", "Re", "Re", "Re", "Re", "Re", "Re", "Re", "Re", "Re", "Re", "Re", "Re", "Re", "Re", "Re", "B", "B", "B", "B", "B", "B", "B", "B", "Re", "Re", "Re", "Re", "Re", "Re", "Re", "Re", "Re", "Re", "Re", "Re", "Re", "Re", "Re", "Re", "Re", "Re", "Re", "Re", "Re", "Re", "Re", "Re", "B", "B", "B", "B", "B", "B", "B", "B", "Re", "Re", "Re", "Re", "Re", "Re", "Re", "Re", "Re", "Re", "Re", "Re", "Re", "Re", "Re", "Re"], "cartesian_positions_angstrom": [[-6.442, 0.349, -14.504], [-5.5, 3.02, -14.504], [-8.363, -5.09, -14.496], [-1.611, 0.323, -14.492], [-3.548, -5.115, -14.483], [-2.602, -2.405, -14.46], [-4.533, -7.821, -14.431], [-7.423, -2.387, -14.476], [-10.772, -5.904, -13.285], [-7.874, 2.247, -13.236], [-7.988, -6.781, -13.182], [-8.864, -0.448, -13.217], [-4.97, -3.163, -13.229], [-5.956, -5.874, -13.211], [-5.063, 1.404, -13.126], [-3.994, -0.436, -13.236], [-6.069, -1.277, -13.162], [-6.852, -8.661, -13.204], [-7.098, -3.989, -13.108], [-9.798, -3.188, -13.112], [-1.31, -1.327, -13.03], [-4.177, -9.436, -13.04], [-2.259, -4.017, -13.016], [-3.284, -6.727, -13.007], [-5.501, 3.042, -11.765], [-8.495, -5.138, -11.79], [-6.522, 0.37, -11.729], [-2.706, -2.348, -11.648], [-7.403, -2.301, -11.66], [-1.541, 0.306, -11.671], [-3.71, -5.078, -11.696], [-4.747, -7.789, -11.492], [-6.062, -4.348, -11.17], [-5.036, -1.588, -11.191], [-9.864, -1.626, -11.07], [-7.075, -7.184, -11.169], [-10.776, -6.123, -10.834], [-7.876, 2.265, -10.753], [-10.557, -3.88, -10.06], [-5.003, 1.27, -9.956], [-8.043, -0.314, -9.907], [-3.185, -0.374, -9.852], [-2.357, -4.22, -9.826], [-8.167, -3.666, -9.794], [-4.651, -5.992, -9.659], [-5.321, -9.252, -9.523], [-7.753, 3.143, -8.583], [-6.539, -4.86, -8.711], [-11.349, -5.428, -8.321], [-5.583, 2.48, -7.932], [-9.754, -2.758, -7.894], [-7.73, -1.389, -7.807], [-3.718, -1.427, -7.744], [-2.092, -3.09, -7.738], [-7.681, -6.733, -7.63], [-3.924, -6.805, -7.571], [-5.762, -2.755, -7.709], [-5.851, -8.163, -7.514], [-5.793, -4.027, -5.729], [-5.749, 1.344, -5.83], [-1.92, -4.176, -5.71], [-5.789, -9.58, -5.699], [-9.608, -3.982, -5.828], [-3.848, -0.065, -5.798], [-7.731, -5.402, -5.709], [0.052, 0.075, -5.843], [-3.9, -5.412, -5.71], [-7.681, -0.061, -5.823], [-3.846, -1.36, -3.846], [-7.693, -6.8, -3.846], [-7.693, 4.08, -3.846], [-3.846, -6.8, -3.846], [-7.693, -1.36, -3.846], [-5.77, -8.159, -3.846], [-5.77, -2.72, -3.846], [-9.616, -2.72, -3.846], [-1.923, -2.72, -3.846], [-5.77, 2.72, -3.846], [-5.77, -9.519, -1.923], [-5.77, -4.08, -1.923], [-9.616, -4.08, -1.923], [-1.923, -4.08, -1.923], [-5.77, 1.36, -1.923], [-3.846, -5.44, -1.923], [-3.846, 0.0, -1.923], [-7.693, 0.0, -1.923], [0.0, 0.0, -1.923], [-7.693, -5.44, -1.923], [-3.846, -6.8, 0.0], [-3.846, -1.36, 0.0], [-7.693, -1.36, 0.0], [-7.693, 4.08, 0.0], [-7.693, -6.8, 0.0], [-1.923, -2.72, 0.0], [-5.77, -8.159, 0.0], [-5.77, 2.72, 0.0], [-9.616, -2.72, 0.0], [-5.77, -2.72, 0.0], [-1.923, -4.08, 1.923], [-5.77, -9.519, 1.923], [-5.77, 1.36, 1.923], [-9.616, -4.08, 1.923], [-5.77, -4.08, 1.923], [0.0, 0.0, 1.923], [-3.846, -5.44, 1.923], [-7.693, -5.44, 1.923], [-7.693, 0.0, 1.923], [-3.846, 0.0, 1.923], [-7.693, 4.08, 3.846], [-3.846, -6.8, 3.846], [-7.693, -6.8, 3.846], [-7.693, -1.36, 3.846], [-3.846, -1.36, 3.846], [-9.616, -2.72, 3.846], [-1.923, -2.72, 3.846], [-5.77, -2.72, 3.846], [-5.77, 2.72, 3.846], [-5.77, -8.159, 3.846], [-9.643, -4.083, 5.772], [-1.893, -4.077, 5.773], [-5.803, -4.115, 5.725], [-5.763, 1.4, 5.843], [-5.769, -9.516, 5.754], [-7.675, 0.017, 5.748], [-0.007, -0.041, 5.845], [-3.85, 0.01, 5.747], [-7.739, -5.448, 5.792], [-3.831, -5.403, 5.725], [-3.828, -1.511, 7.537], [-5.81, -7.987, 7.549], [-3.815, -6.754, 7.619], [-7.704, -1.345, 7.645], [-5.818, -2.734, 7.596], [-9.624, -2.705, 7.679], [-7.709, 4.039, 7.849], [-1.901, -2.826, 7.774], [-5.739, 2.695, 7.885], [-7.755, -6.689, 7.816], [-2.005, 1.378, 9.255], [-3.758, -0.153, 9.368], [-3.918, -5.435, 9.541], [-7.646, -0.05, 9.6], [-5.779, -4.045, 9.516], [-3.93, -10.762, 9.705], [-9.708, -3.959, 9.669], [-5.641, 1.204, 9.797], [-1.863, -4.083, 9.849], [-7.784, -5.379, 9.871], [-6.435, -8.76, 11.342], [-2.951, -1.032, 11.381], [-4.415, -6.71, 11.453], [-5.409, -2.806, 11.478], [-7.263, -1.259, 11.56], [-10.348, -2.853, 11.706], [-0.46, -0.365, 12.055], [-1.403, -2.919, 12.041], [-8.204, -6.543, 12.181], [-2.383, -5.596, 12.41], [-5.408, 1.323, 12.35], [-7.263, -4.014, 12.69], [-3.003, 0.634, 13.194], [-6.76, 3.307, 13.215], [-5.953, -7.473, 13.257], [-4.88, -4.808, 13.26], [-3.923, -2.155, 13.291], [-9.726, -4.791, 13.284], [-7.745, 0.582, 13.289], [-8.706, -2.118, 13.342], [-5.202, -0.217, 14.63], [-5.451, -9.159, 14.509], [-7.214, -5.642, 14.64], [-4.318, 2.521, 14.648], [-0.484, -0.162, 14.626], [-6.224, -2.892, 14.745], [-1.446, -2.894, 14.666], [-3.385, -8.348, 14.702], [-4.451, -6.491, 14.576], [-3.492, -3.774, 14.612], [-9.267, -6.491, 14.604], [-2.534, -1.019, 14.585], [-2.388, -5.639, 14.786], [-6.362, 1.666, 14.639], [-8.331, -3.756, 14.693], [-7.271, -1.028, 14.672], [-6.796, 3.348, 15.953], [-4.864, -4.854, 15.99], [-9.681, -4.857, 15.999], [-2.908, 0.623, 15.992], [-5.808, -7.559, 16.005], [-7.742, 0.62, 16.014], [-3.857, -2.106, 16.042], [-8.684, -2.105, 16.068], [-1.402, -1.396, 16.997], [-2.378, -4.103, 17.016], [-5.257, 1.326, 16.972], [-3.357, -6.859, 17.028], [-6.211, -1.392, 17.003], [-4.291, -9.557, 17.0], [-7.187, -4.135, 17.016], [-8.152, -6.837, 17.002], [-5.657, 2.962, 18.377], [-6.627, 0.254, 18.383], [-1.807, 0.242, 18.4], [-7.585, -2.476, 18.386], [-2.772, -2.467, 18.406], [-8.553, -5.203, 18.409], [-3.73, -5.198, 18.409], [-4.702, -7.923, 18.414], [-3.856, -0.602, 18.345], [-4.822, -3.33, 18.342], [-7.703, 2.121, 18.348], [-5.782, -6.049, 18.346], [-8.668, -0.602, 18.375], [-6.739, -8.771, 18.331], [-9.632, -3.334, 18.358], [-10.6, -6.056, 18.348], [-1.34, -1.419, 19.748], [-2.296, -4.136, 19.756], [-5.181, 1.303, 19.724], [-3.262, -6.866, 19.762], [-6.148, -1.419, 19.73], [-4.226, -9.586, 19.75], [-7.104, -4.139, 19.741], [-8.067, -6.87, 19.733], [-6.714, 3.324, 20.706], [-7.67, 0.607, 20.714], [-2.871, 0.602, 20.72], [-8.629, -2.112, 20.716], [-3.832, -2.111, 20.714], [-9.594, -4.841, 20.707], [-4.791, -4.833, 20.71], [-5.757, -7.559, 20.716], [-2.475, -1.041, 22.127], [-3.44, -3.756, 22.125], [-6.324, 1.684, 22.122], [-4.396, -6.479, 22.115], [-7.286, -1.037, 22.126], [-5.358, -9.204, 22.124], [-8.247, -3.76, 22.122], [-9.203, -6.481, 22.117], [-4.253, 2.52, 22.052], [-5.218, -0.197, 22.05], [-0.399, -0.202, 22.052], [-6.175, -2.913, 22.049], [-1.362, -2.917, 22.05], [-7.134, -5.633, 22.05], [-2.322, -5.634, 22.055], [-3.282, -8.361, 22.052], [-6.783, 3.346, 23.475], [-7.75, 0.628, 23.479], [-2.956, 0.627, 23.474], [-8.717, -2.091, 23.476], [-3.915, -2.088, 23.471], [-9.675, -4.816, 23.473], [-4.874, -4.809, 23.469], [-5.833, -7.532, 23.469], [-1.399, -1.399, 24.383], [-2.36, -4.121, 24.383], [-5.244, 1.313, 24.396], [-3.321, -6.837, 24.372], [-6.21, -1.4, 24.403], [-4.289, -9.57, 24.379], [-7.164, -4.122, 24.389], [-8.12, -6.844, 24.387], [-5.783, 3.007, 25.686], [-6.748, 0.284, 25.711], [-1.921, 0.268, 25.698], [-7.714, -2.436, 25.705], [-2.881, -2.437, 25.682], [-8.667, -5.156, 25.686], [-3.841, -5.156, 25.703], [-4.808, -7.886, 25.685], [-3.991, -0.575, 25.87], [-4.947, -3.284, 25.86], [-7.847, 2.165, 25.84], [-5.912, -6.014, 25.855], [-8.816, -0.564, 25.84], [-6.871, -8.732, 25.857], [-9.779, -3.288, 25.828], [-10.731, -6.0, 25.852], [-1.603, -1.36, 27.157], [-2.553, -4.045, 27.136], [-5.426, 1.387, 27.123], [-3.521, -6.793, 27.12], [-6.398, -1.357, 27.143], [-4.484, -9.507, 27.138], [-7.35, -4.077, 27.109], [-8.315, -6.784, 27.121]]}}], "notes_on_the_results": {"notes": ["the search could add or remove atoms at the chemical potentials given, as if from a reservoir, and the interface energy includes what that gained; had the two crystals been their only source, with pure elements left over, the same cells would give 1.34 J/m², or less if those elements reacted in turn"]}, "run_times": ["structure search with the learned potential PET-MAD, 5 runs (102 to 288 atoms): 562 to 1,740 s each on 16 vCPUs (AMD EPYC, Intel Xeon).", "r²SCAN relaxation in our DFT code (195 atoms): 716 s on 16 vCPUs (Intel Xeon).", "r²SCAN single point in our DFT code (195 atoms): 1,425 s on 16 vCPUs (AMD EPYC).", "r²SCAN relaxation in our DFT code (288 atoms): 566 s on 60 vCPUs (Intel Xeon).", "r²SCAN single point in our DFT code (288 atoms): 214 s on 60 vCPUs (Intel Xeon)."]}